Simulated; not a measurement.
{"formula": "SrHfF6", "space_group": "Fm-3m", "property": "spin–orbit splittings at the band edges", "method": {"name": "r²SCAN with spin–orbit coupling", "program": "dft", "known_error": "In our tests on 11 semiconductors with no atom heavier than tellurium, r²SCAN's split-off energies were typically 5% under the measured ones (in Carrier and Wei, arXiv:cond-mat/0403409), while its gaps are usually too narrow, and its spin splittings have had only one test against measurement (Sakano et al., arXiv:1205.3005)."}, "notes": ["The bands, and so the gap, were made self-consistent with spin–orbit coupling, with no atom moved.", "The crystal has an inversion, which with time reversal keeps every level twofold, so no band's spins are split.", "The remaining notes are on the crystal's structure and ground state.", "The gap of a halide in r²SCAN is typically 25 to 35% too narrow, by our tests."], "caution": "The crystal's structure or ground state is in some doubt; see the notes after the results.", "structure": {"cell": {"a": 8.836}, "sites": [["Sr", "4a", 0, 0, 0], ["Hf", "4b", 0.5, 0.5, 0.5], ["F", "24e", 0.2733, 0, 0]], "relaxed_in": "r²SCAN", "starting_structure": "a calculated one from the Open Quantum Materials Database"}, "values": {"r²SCAN_gap_without_the_coupling_eV": 8.05, "r²SCAN_gap_with_the_coupling_eV": 8.04, "valence_top_at": "Γ", "conduction_bottom_at": "Γ", "valence_split_off_energy_eV": 0.031, "valence_spin_splitting_meV": 0, "valence_spin_splitting_coefficient_α_eV_Å": 0, "conduction_spin_splitting_meV": 0, "conduction_spin_splitting_coefficient_α_eV_Å": 0}, "ground_state": {"method": "r²SCAN", "program": "dft", "energy_above_hull_meV_per_atom": 51, "magnetic_order": "none"}, "notes_on_the_results": {"notes": ["Without the coupling, the valence edge at Γ is a threefold level. With it, the edge there is fourfold, counting spins, and a twofold level lies 31 meV lower, which is the split-off energy.", "Without the coupling, the conduction edge isn't a threefold level that lies clear of the other bands, so it gets no split-off energy.", "The remaining notes are on the crystal's structure and ground state.", "The crystal lies 51 meV per atom above another structure of this formula, one from OQMD in space group Cmme.", "Another structure of this formula, a measured one (COD 2021000) in space group P2_1/c, lies 36 meV per atom below the crystal."]}, "run_times": {"this_property": ["r²SCAN+SOC single point with band energies (8 atoms, 4×4×4 k-mesh, with a search for the band edges over many further k-points): 8 s on 16 vCPUs (Intel Xeon)."]}}